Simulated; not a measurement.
{"formula": "Rb2TiSe3", "space_group": "Cmcm", "property": "orbital make-up of the electronic states", "method": {"name": "r²SCAN+rVV10, with Löwdin's projections of the states", "program": "our DFT code", "known_error": "In our tests on 61 crystals, our DFT code and VASP agreed within 0.05 eV on a centre and 1 point on a share nine times in ten, but another choice of orbitals often changes a share by 10 to 60% of itself, and typically moves a centre by 0.1 eV, or by 0.3 for an early metal's d and 0.7 for a metal's p."}, "notes": ["Our DFT code projects the states on free atoms' orbitals, made orthogonal by Löwdin's method, and our own script averages over energy, so counts and shares are approximate.", "A shell's centre is the mean energy of the middle 80% of its filled states, over all its element's atoms, and its marks are the means around their 10% and 90% points. Its count includes its share of the bonds, so a formally empty shell has one too.", "Energies are from the valence-band top, and states are counted down to −17 eV. A shell may have gaps between its marks, so its centre is a mean and needn't be a level. Weight in a distant band can pull a mark far out, and the centre too.", "The shares of the highest filled and the lowest empty state are means over any states that are degenerate with them. Those within 0.3 eV can differ, since a flatter band nearby can outweigh that state.", "The rest of the states lies in shells that aren't named, such as most elements' outer s, or in no orbital, as between the atoms. Most metals' empty p shells aren't projected on, so their neighbours' counts and shares take in part of that weight.", "These states are calculated without spin–orbit coupling, which would split Rb 4p and Se 4p."], "caution": "The crystal's structure or ground state is in some doubt; see the notes after the results.", "structure": {"cell": {"a": 12.277, "b": 9.053, "c": 6.788}, "sites": [["Rb", "8g", 0.1535, 0.1671, 0.25], ["Ti", "4c", 0, 0.5827, 0.25], ["Se", "4c", 0, 0.8419, 0.25], ["Se", "8e", 0.3608, 0, 0]], "relaxed_in": "r²SCAN+rVV10", "starting_structure": "a calculated one from the Alexandria database"}, "values": {"filled_shells": {"Rb 4p": {"electrons_per_atom": 6.0, "centre_eV": -10.95, "lower_mark_eV": -11.3, "upper_mark_eV": -10.8}, "Ti 3d": {"electrons_per_atom": 2.7, "centre_eV": -2.21, "lower_mark_eV": null, "upper_mark_eV": -1.1}, "Se 4p": {"electrons_per_atom": 4.9, "centre_eV": -1.95, "lower_mark_eV": -3.4, "upper_mark_eV": -0.6}}, "shares_within_0.3_eV_of_the_valence_band_top_percent": {"Se 4p": 85, "Ti 3d": 12, "the rest": 3}, "shares_within_0.3_eV_of_the_conduction_band_bottom_percent": {"Ti 3d": 84, "Se 4p": 9, "the rest": 7}, "shares_of_the_highest_filled_state_percent": {"Se 4p": 86, "Ti 3d": 12, "the rest": 2}, "shares_of_the_lowest_empty_state_percent": {"Ti 3d": 85, "Se 4p": 6, "the rest": 9}}, "ground_state": {"method": "r²SCAN+rVV10", "program": "our DFT code", "energy_above_hull_meV_per_atom": 0, "magnetic_order": "none"}, "notes_on_the_results": {"notes": ["Part of Ti 3d lies far down, among the s bands, which pull its lower mark down to −5.8 eV, so that isn't given as a value.", "The highest energy at which Rb 4p holds most of the states is −10.64 eV, and the next band begins 6.40 eV above that.", "The remaining notes are on the crystal's structure and ground state.", "The crystal's relaxation began in space group C2/c with 12 atoms in the primitive cell, and ended within 0.03 Å of the higher symmetry of space group Cmcm.", "At its size, the gap in r²SCAN+rVV10 is typically 20 to 40% too narrow, by our tests, and can be under half the real one."]}, "run_times": {"this_property": ["Our DFT code, r²SCAN+rVV10 single point with density of states (12 atoms, 4×4×4 k-mesh, 8×8×8 k-mesh for the density of states): 60 s on 16 vCPUs (Intel Xeon)."]}}